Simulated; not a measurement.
{"fragment": "O", "formula": "O", "face": "RhAl(110)", "about": "Part of a network of reactions for the thermal atomic layer deposition of RhAl on itself. The slab was cut from the crystal at rev-vdW-DF2's lattice (a = 2.990 Å), and is 6.4 Å thick, with its lowest 50% of atoms held and Al and Rh outermost. In rev-vdW-DF2 it had the lowest surface energy of 8 endings of 5 low-index faces that aren't polar, each in its smallest cell, at chemical potentials midway between those of the film's equilibria with its two neighbouring solids. In rev-vdW-DF2's tests of this slab with Cl, CO and an adatom, a finer k-mesh than the energies' moved an energy of adsorption by up to 0.04 eV (2.3%), a wider cell (where the site was the same) by 0.009 eV (0.5%), and more held layers by 0.06 eV (3.7%), where the percentages are of those energies' mean size.", "method": "Plane-wave PAW DFT. rev-vdW-DF2 made the structures and vibrations, from starts that learned potentials proposed, and r²SCAN+rVV10, optB88-vdW and RPBE are single points on those structures. optB88-vdW is close kin to rev-vdW-DF2, so their agreement shows little, and RPBE has no dispersion, so it binds large fragments too weakly. A star marks what is adsorbed. Each fragment is alone in its cell on a clean face, where a film that grows is crowded and rough. Energies are electronic, with no zero-point energy unless they say so. The slab is Al32Rh32, with its lowest 32 atoms held, in a cell of 1.01 nm² by 20 Å, with a dipole correction. Its k-mesh is 2×2 shifted for structures and 3×3 for energies, which are extrapolated from a Gaussian smearing of 0.2 eV. Each energy had a search for lower electronic states. rev-vdW-DF2's also tested for a magnet, and the other methods have spin only where it found one. Free molecules and solids were relaxed in rev-vdW-DF2 too, in cells and meshes of their own, and each method has one cutoff for them and the slab. Atoms count as bonded within 1.22 times the sum of their covalent radii plus 0.1 Å, and hollows of different stacking aren't told apart. Wavenumbers are with the slab held still, so by the reduced mass the stretch of a bond to one of its atoms is too low, by up to about half where that atom is much the lighter.", "search": "The learned potential PET-MAD relaxed 32 starts, which were made by docking it at random sites. Another learned potential relaxed 48 more starts. DFT relaxed 2 of the proposed structures.", "known_errors": ["Against 9 binding energies of H, O and small molecules on Ru, Rh and Ir, derived from measurements, the mean absolute error was 0.33 eV (29% of the mean size) in rev-vdW-DF2, 0.49 (43%) in r²SCAN+rVV10, 0.33 (29%) in optB88-vdW and 0.29 (25%) in RPBE. In rev-vdW-DF2, all of them were too strong. RPBE's error is mostly that of NH₃ and two alkanes, which it binds too weakly or not at all. In rev-vdW-DF2, 7 differences between them of over 0.2 eV (0.61 on average) were 25% off, and 100% had the right sign. So rev-vdW-DF2 missed our pass mark (0.2 eV and 25%, with differences under 50% off and 85% right in sign). Trends between faces are barely tested. No measured case had a halogen, a precursor or a large ligand, or was on Mo or a compound.", "A random 75 early fragments were searched again, about three times as hard and from another seed. In rev-vdW-DF2 that found a state over 0.1 eV lower (3% of a mean formation energy) in 6 of them, by at most 0.8 eV. The larger ones among them had had about 50 to 65 starts on PET-MAD, where later ones have 112."], "formation_energy_eV": {"reaction": "H2O(g) → O* + H2(g)", "rev-vdW-DF2": -0.56, "r²SCAN+rVV10": -0.59, "optB88-vdW": -0.73, "RPBE": -0.13, "range": "0.60 eV, 119% of their mean size (0.17 eV without RPBE)", "signs": "agree"}, "in_rev-vdW-DF2": {"bonded": "O to 2 Al and 1 Rh", "bonds_to_the_slab_Å": {"O1–Al(s)": [1.81, 1.81], "O1–Rh(s)": [2.27]}, "bader_charge_e": -1.48, "work_function_eV": {"clean": 5.05, "with_it": 5.09}, "d_band_centre_of_the_bonded_atoms_when_clean_eV": -1.61, "largest_move_of_a_slab_atom_Å": 0.15, "wavenumbers_cm-1": "182 444 520", "poses_and_their_eV_above_it_on_the_structures_mesh": [["O to 2 Al and 1 Rh", 0.0], ["O to 1 Al and 2 Rh", 0.64]], "structure_Å": "O1 0.00 0.00 1.05; Al(s) 0.53 1.42 0.07; Al(s) -1.16 -0.98 0.07; Rh(s) 1.54 -1.09 -0.20"}, "run_times": ["a search for a fragment's poses with the learned potential PET-MAD (65 atoms): 34 s on 16 vCPUs (AMD EPYC).", "relaxations with a learned potential, and not DFT (65 atoms): 4 s on one shared H100.", "rev-vdW-DF2 relaxation of a slab, 3 runs (64 to 65 atoms): 21 to 46 s each on 16 vCPUs (AMD EPYC, Intel Xeon).", "rev-vdW-DF2 single point on a slab, with a search for lower electronic states, 3 runs (64 to 65 atoms): 17 to 188 s each on 16 vCPUs (AMD EPYC).", "r²SCAN+rVV10 single point on a slab, with a search for lower electronic states, 2 runs (64 to 65 atoms): 75 to 112 s each on 16 vCPUs (AMD EPYC, Intel Xeon).", "optB88-vdW single point on a slab, with a search for lower electronic states, 2 runs (64 to 65 atoms): 27 to 36 s each on 16 vCPUs (AMD EPYC).", "RPBE single point on a slab, with a search for lower electronic states, 2 runs (64 to 65 atoms): 16 to 27 s each on 16 vCPUs (AMD EPYC).", "rev-vdW-DF2 force constants of an adsorbate by finite differences in the DFT code (65 atoms): 126 s on 16 vCPUs (Intel Xeon)."]}